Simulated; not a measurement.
{"material": "amorphous Hf₅₇W₃₈La₅ oxide", "family": "optical oxide films and glasses", "design": {"base": "Hf", "second": "W", "second_percent": 38, "third": "La", "third_percent": 5, "fourth": null, "fourth_percent": 0}, "nominal_atomic_percent": {"Hf": 16.99, "La": 1.49, "O": 70.19, "W": 11.33}, "method": "One cell of this glass, which learned potentials quenched from the melt and DFT then relaxed. One cell's values scatter about the glass's. Springs kept the hot anions from pairing. So fast a quench leaves more disorder than a real glass has, and the composition may really crystallise or unmix. VASP then calculated the cells in r²SCAN+rVV10 at one k-point, without spin. A cell counts as relaxed if no force is over 0.15 eV/Å. A learned potential proposes how the ions follow a strain or a field, and directions in which it slides are pinned. That can leave one cell's modulus a fifth too high. The moduli are Voigt's averages, an upper bound. Neighbours are counted within 1.32 times the cation's usual distance to its three nearest anions, and their means are over the cations. The mean bond length averages each kind of bond's median. The formation energy is from the elements' crystals and molecules, whose runs had their own cutoff and k-meshes, with no correction. The electrons' responses are plain r²SCAN's. The spectrum is of independent electrons on a finer mesh, with the empty bands raised by HSE06's shift. Tauc's line is fitted where α is 30,000 to 200,000 per cm, and no gap is given where it ends well below the cells' lowest transitions. The index is at 633 nm, from ε∞ in a finite field, with that spectrum's dispersion.", "check_against_measurements": {"summary": "Against measurements on dense films and bulk glasses of oxides and oxynitrides, this method's mean error, and its root-mean-square error in a change, were: density 1% low and 5% (45 cases); Young's modulus 18% low and 21% (29 cases); index 1% high and 3% (34 cases); dielectric constant κ 3% low and 37% (76 cases); Tauc gap 13% low and 23% (31 cases, and 1 with no value). Over amorphous materials of all sorts, they were 1% high and 2% for 50 bond lengths, and 1% high and 13% for 53 coordination numbers. No formation energy or thermal conductivity was compared.", "properties": {"density": {"bar": "met", "least_change_taken_as_resolved": "12%"}, "Young's modulus": {"bar": "missed, with an error in a change of 21% (23% among films), against a bar of 11% and 64% for predicting no change", "least_change_taken_as_resolved": "26%"}, "refractive index": {"bar": "missed, with an error in a change of 4.1% among films, against a bar of 3.5% and 19% for predicting no change", "least_change_taken_as_resolved": "7%"}, "dielectric constant κ": {"bar": "missed, with an error in a change of 37% (45% among films), against a bar of 15% and 90% for predicting no change", "least_change_taken_as_resolved": "57%"}, "Tauc gap": {"bar": "missed, with an error in a change of 23%, against a bar of 9% and 39% for predicting no change", "least_change_taken_as_resolved": "26%"}, "mean bond length": {"bar": "missed, with an error in a change of 2.7% among films, against a bar of 2% and 22% for predicting no change", "least_change_taken_as_resolved": "4%"}, "mean coordination number": {"bar": "missed, with an error in a change of 13% (15% among films), against a bar of 10% and 69% for predicting no change", "least_change_taken_as_resolved": "17%"}}}, "atoms_in_the_cell": {"Hf": 17, "La": 2, "O": 70, "W": 11}, "density_g_per_cm3": 7.505, "youngs_modulus_gpa": 81.782, "mean_coordination": 5.8, "mean_bond_length_angstrom": 2.038, "formation_energy_ev_per_atom": -3.074, "bulk_modulus_gpa": 75.0, "shear_modulus_gpa": 31.019, "failures": [], "structure_from_the_learned_potential": {"cubic_cell_side_angstrom": 11.345, "positions_angstrom": {"Hf": [[11.097, 7.979, 10.567], [5.097, 2.712, 3.002], [1.629, 1.31, 3.38], [8.129, 8.217, 1.965], [5.203, 6.037, 1.363], [2.796, 3.139, 0.509], [4.276, 10.338, 7.983], [7.03, 8.758, 7.809], [10.824, 4.937, 0.02], [8.116, 2.305, 9.287], [5.183, 7.644, 4.335], [7.76, 5.873, 10.191], [10.651, 1.742, 0.577], [4.876, 4.183, 9.318], [5.854, 8.849, 11.045], [10.857, 1.575, 5.934], [8.835, 10.302, 10.775]], "La": [[2.443, 4.75, 5.081], [2.387, 7.97, 1.928]], "O": [[3.658, 8.923, 3.799], [6.513, 2.616, 4.737], [10.901, 4.8, 2.136], [7.033, 7.171, 0.424], [1.515, 6.653, 6.422], [7.35, 9.72, 0.896], [9.684, 8.69, 0.516], [0.53, 4.547, 9.614], [10.852, 5.127, 4.986], [6.134, 4.409, 2.167], [2.977, 2.402, 2.426], [6.114, 2.58, 9.715], [0.503, 0.681, 1.888], [7.34, 0.7, 10.713], [4.967, 0.678, 3.431], [2.412, 3.862, 7.33], [0.108, 9.104, 6.896], [1.316, 9.481, 11.258], [9.574, 11.338, 1.189], [10.968, 0.279, 4.198], [0.761, 3.2, 0.513], [2.567, 0.774, 0.041], [7.416, 5.1, 6.121], [10.3, 9.477, 9.403], [3.149, 8.827, 7.027], [7.055, 2.152, 2.158], [11.148, 0.28, 10.524], [8.3, 4.373, 3.7], [9.692, 2.713, 10.49], [5.075, 8.925, 9.184], [9.516, 7.115, 3.103], [4.052, 6.518, 3.0], [1.179, 6.638, 3.493], [11.171, 2.925, 7.464], [7.579, 9.086, 9.776], [4.593, 0.582, 9.296], [0.593, 6.562, 0.431], [9.278, 0.167, 6.271], [9.401, 2.771, 5.234], [8.577, 4.776, 0.673], [7.812, 2.418, 7.262], [3.987, 11.242, 6.077], [2.312, 10.464, 8.917], [9.014, 0.216, 8.893], [9.796, 6.389, 10.259], [5.602, 4.064, 7.4], [4.527, 6.064, 5.645], [3.559, 4.847, 0.969], [1.086, 2.412, 4.928], [4.389, 7.809, 0.603], [5.112, 10.728, 0.215], [1.495, 1.641, 9.171], [0.289, 9.363, 2.563], [2.517, 11.036, 3.831], [5.797, 9.658, 4.591], [4.778, 2.176, 0.615], [8.865, 9.112, 7.165], [4.494, 6.037, 8.36], [4.145, 3.618, 4.384], [6.984, 6.681, 8.438], [0.142, 0.21, 7.355], [1.18, 7.642, 9.056], [5.803, 5.234, 10.716], [6.255, 7.619, 6.232], [8.992, 9.74, 3.197], [6.132, 10.401, 7.345], [6.54, 7.38, 2.92], [9.569, 2.635, 1.994], [3.121, 3.503, 9.87], [8.048, 4.261, 9.202]], "W": [[1.244, 3.272, 8.538], [5.497, 0.971, 10.796], [10.857, 5.967, 3.476], [8.043, 3.653, 2.122], [10.467, 10.637, 2.735], [5.721, 5.895, 7.048], [9.961, 10.542, 7.625], [7.758, 3.355, 5.722], [4.31, 10.684, 4.419], [1.515, 8.116, 7.364], [1.535, 11.095, 10.4]]}}, "structure_relaxed_by_dft": {"cubic_cell_side_angstrom": 11.261, "positions_angstrom": {"Hf": [[11.047, 7.948, 10.481], [5.083, 2.679, 2.934], [1.583, 1.279, 3.379], [8.07, 8.192, 1.956], [5.212, 6.009, 1.357], [2.74, 3.107, 0.539], [4.263, 10.335, 7.883], [6.98, 8.724, 7.729], [10.769, 4.954, 0.095], [8.012, 2.238, 9.165], [5.139, 7.569, 4.306], [7.737, 5.832, 10.082], [10.559, 1.714, 0.588], [4.786, 4.171, 9.292], [5.827, 8.789, 10.929], [10.794, 1.586, 5.914], [8.797, 10.259, 10.676]], "La": [[2.433, 4.677, 5.012], [2.364, 7.923, 1.917]], "O": [[3.644, 8.852, 3.779], [6.505, 2.513, 4.609], [10.817, 4.789, 2.198], [7.016, 7.126, 0.409], [1.573, 6.586, 6.374], [7.283, 9.68, 0.876], [9.635, 8.663, 0.522], [0.509, 4.545, 9.575], [10.74, 5.12, 5.057], [6.127, 4.377, 2.161], [2.914, 2.404, 2.449], [6.053, 2.587, 9.69], [0.497, 0.618, 1.864], [7.251, 0.639, 10.574], [4.959, 0.638, 3.3], [2.368, 3.779, 7.287], [0.146, 9.028, 6.762], [1.327, 9.395, 11.179], [9.427, 0.021, 1.228], [10.914, 0.286, 4.189], [0.714, 3.208, 0.546], [2.54, 0.763, 0.058], [7.296, 5.052, 6.034], [10.247, 9.374, 9.267], [3.186, 8.803, 6.909], [7.032, 2.122, 2.004], [10.972, 0.159, 10.511], [8.25, 4.364, 3.677], [9.542, 2.561, 10.418], [5.053, 8.887, 9.064], [9.411, 7.107, 3.128], [4.006, 6.439, 2.979], [1.159, 6.613, 3.53], [11.025, 2.903, 7.473], [7.566, 8.987, 9.69], [4.504, 0.637, 9.223], [0.626, 6.556, 0.481], [9.214, 0.173, 6.188], [9.367, 2.763, 5.153], [8.568, 4.745, 0.651], [7.727, 2.379, 7.148], [3.997, 11.256, 6.006], [2.288, 10.375, 8.832], [8.934, 0.188, 8.784], [9.759, 6.367, 10.195], [5.531, 4.018, 7.406], [4.468, 6.006, 5.613], [3.564, 4.798, 0.933], [1.101, 2.421, 4.925], [4.374, 7.756, 0.591], [5.033, 10.638, 0.214], [1.355, 1.594, 9.21], [0.247, 9.257, 2.565], [2.508, 10.94, 3.801], [5.79, 9.582, 4.561], [4.714, 2.177, 0.656], [8.813, 9.0, 7.04], [4.414, 6.011, 8.327], [4.179, 3.596, 4.341], [6.931, 6.628, 8.363], [0.175, 0.198, 7.291], [1.231, 7.609, 8.987], [5.8, 5.199, 10.645], [6.191, 7.568, 6.189], [8.871, 9.693, 3.237], [6.142, 10.414, 7.306], [6.478, 7.307, 2.874], [9.56, 2.604, 2.068], [3.032, 3.43, 9.799], [8.038, 4.208, 9.116]], "W": [[1.207, 3.243, 8.529], [5.426, 0.97, 10.733], [10.743, 5.959, 3.539], [8.028, 3.616, 2.085], [10.356, 10.558, 2.736], [5.662, 5.844, 7.017], [9.906, 10.426, 7.515], [7.705, 3.316, 5.609], [4.311, 10.614, 4.365], [1.561, 8.07, 7.286], [1.494, 11.023, 10.307]]}}, "run_times": ["melt and quench on the learned potential PET-MAD-S 1.6 (with VASP's single points, to correct its pressure), 6 runs (99 to 100 atoms): 9,495 to 13,658 s each on 4 vCPUs (AMD EPYC).", "r²SCAN+rVV10 relaxation in VASP, 6 runs (99 to 100 atoms): 711 to 5,359 s each on 16 vCPUs (AMD EPYC).", "r²SCAN response to a field in VASP, 4 runs (99 to 100 atoms): 3,432 to 4,765 s each on 16 vCPUs (AMD EPYC, Intel Xeon).", "r²SCAN+rVV10 force constants in VASP, 4 runs (99 to 100 atoms): 932 to 1,745 s each on 16 vCPUs (AMD EPYC).", "r²SCAN+rVV10 elastic constants in VASP, 6 runs (99 to 100 atoms): 1,037 to 2,200 s each on 16 vCPUs (AMD EPYC, Intel Xeon).", "HSE06 levels in VASP, 4 runs (99 to 100 atoms): 277 to 699 s each on 16 vCPUs (AMD EPYC).", "r²SCAN optical spectrum in VASP, 4 runs (99 to 100 atoms): 548 to 1,625 s each on 16 vCPUs (AMD EPYC).", "r²SCAN response to a field in VASP (again, by damped steps, as the Born charges had missed their sum rule) (99 atoms): 2,935 s on 16 vCPUs (AMD EPYC)."]}